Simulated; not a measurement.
{"formula": "ScMg2Pd9", "space_group": "P4/mmm", "property": "optical response and colour of a metal", "method": {"name": "r²SCAN", "program": "dft", "known_error": "In our tests on 21 metals, its reflectance near 633 nm missed the measured one by 4 percentage points in the median, but by 19 to 28 in copper, TiN and AuAl₂, and in an earlier test by 38 in VN."}, "notes": ["The spectrum is that of independent particles, without local fields or spin–orbit coupling. The free electrons' damping isn't calculated, but taken as 0.1 eV. The transitions between bands are smeared by 0.1 eV, and their lifetimes, which would smooth peaks and dips, are left out.", "A reflectance is a flat surface's at normal incidence, and the colour is that of its mirror reflection in daylight. They and ε are means over polarisations. The film is free-standing and has that mean ε, and the sunlight is AM1.5G. The sphere is far smaller than the wavelength, and a value for a range is a mean over photon energy. The dip is the lowest clear local minimum from 390 to 750 nm, and its place is only rough.", "The lowest plasmon is taken as the first energy at which ε₁ rises through zero with an ε₂ under 2, or under 5 if that zero is sharp. The strongest peak of energy loss can lie far higher. Over 8 eV ε₁ often grazes zero, so the plasmon can be many eV wide, and another zero could have counted. Its energy hasn't been tested against measurement."], "values": {"unscreened_plasma_energy_of_free_electrons_eV": 4.83, "least_unscreened_plasma_energy_over_polarisations_eV": 4.57, "polarisation_of_plasmon_and_onset": "none, as they are those of the mean ε", "lowest_plasmon_eV": 8.21, "interband_onset_eV": null, "reflectance_percent": {"450 nm": 63, "550 nm": 60, "633 nm": 51, "650 nm": 50}, "permittivity_at_633_nm": {"ε1": 5.7, "ε2": 21}, "dip_in_reflectance": {"wavelength_nm": 680, "reflectance_percent": 49}, "interband_ε2": {"0.5 eV": 56, "0.75 eV": 32, "1 eV": 20, "1.25 eV": 17, "1.5 eV": 17, "2 eV": 22, "3 eV": 10, "5 eV": 5.6}, "colour_CIELAB": {"L*": 81, "a*": -4, "b*": -4, "C*": 6}, "sunlight_absorbed_by_an_opaque_piece_percent": 38, "daylight_through_a_10_nm_film_percent": 17, "width_of_hyperbolic_range_eV": 0.0, "absorption_of_a_small_sphere_in_water_um2_per_um3": {"400 to 700 nm": 15, "700 to 1350 nm": 7.0}, "mean_interband_ε2_from_800_to_2500_nm": 25}, "structure": {"cell": {"a": 3.951, "c": 11.818}, "sites": [["Sc", "1a", 0, 0, 0], ["Mg", "2g", 0, 0, 0.3356], ["Pd", "1c", 0.5, 0.5, 0], ["Pd", "2e", 0, 0.5, 0.5], ["Pd", "2h", 0.5, 0.5, 0.3335], ["Pd", "4i", 0, 0.5, 0.1683]], "relaxed_in": "r²SCAN", "starting_structure": "a calculated one from the Alexandria database"}, "ground_state": {"method": "r²SCAN", "program": "dft", "energy_above_hull_meV_per_atom": 10, "magnetic_order": "none"}, "notes_on_the_results": {"notes": ["The free electrons' plasma energy is 4.83 eV (5.0 across c and 4.6 along c). The mean ε₁ first rises through zero at 1.64 eV, but with an ε₂ of 17 that is too damped to count as a plasmon. The lowest zero that is sharp, or has little loss, is the plasmon at 8.21 eV.", "Up to 8 eV, the mean ε₂ of the transitions between bands has a local peak of 27 at 2.2 eV. It is already over 1 at 0.3 eV, the lowest energy that is looked at, so no onset is given. A clear window, in which it stays under 1 just above the plasmon, is looked for only where the plasmon lies under 5 eV.", "Between 0.5 and 5 eV, a small sphere of it in water absorbs with its most prominent peak at 1.63 eV, where its cross-section for each volume is 10 μm² per μm³ and ε is −0.89 + 17i for the polarisation that absorbs most. By 5 eV that cross-section has risen further, to 96. The sphere's plasmon needs ε₁ near −3.5 and a small ε₂.", "From 1.59 eV to 1.67 eV, ε₁ is negative for one polarisation and positive for another. But to count as hyperbolic it has to be larger in size than ε₂ in both, and no such range is 0.05 eV wide. Within that stretch it comes nearest at 1.62 eV, where ε is −1.1 + 17i across c and 0.93 + 17i along c."]}, "run_times": {"this_property": ["r²SCAN single point with independent-particle optics (12 atoms, 324 k-points, 162-point k-mesh for the optics, 206 bands, k·p interpolation between the k-points): 3.2 min on 4 vCPUs (AMD EPYC)."]}}